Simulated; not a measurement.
{"formula": "GeP2", "space_group": "Pbam", "property": "one free layer's structure and bands, and the energy to peel it off the crystal", "method": {"name": "r²SCAN+rVV10, with HSE06 for the gap that is marked so", "program": "dft", "known_error": "In our tests its exfoliation energies lay within the wide scatter of measurements for three crystals and 35% under the one measurement for a fourth, the gaps of 11 monolayers were on average a fifth narrower than tunnelling spectra give on a substrate (which itself narrows them), and the ionisation energies of three dichalcogenides were within 0.15 eV of the usual values on a substrate, so that with the narrow gaps their affinities came out 0.4 to 0.6 eV too large, while wide-gap BN's ionisation energy was 1.5 eV too small. Those tests were all without HSE06."}, "notes": ["X lies along the layer's a, and Y along its b.", "The layer's values leave out spin–orbit coupling.", "The layer was relaxed with about 14 Å of vacuum between its images, keeping its symmetry, and wasn't tested for distortions or unstable vibrations. Its cell is converged to about 0.3% by its stress, with any steps made between relaxations in fixed cells.", "The space group and the ground state are the bulk crystal's, as are the sizes of the errors in the later notes, though their warnings about the method hold for the layer too.", "The remaining notes are on the crystal's structure and ground state.", "The gap in r²SCAN+rVV10 is typically 20 to 30% too narrow, by our tests."], "caution": "Some of these results are doubtful; see the notes after them.", "values": {"exfoliation_energy_meV_per_Å2": 20.5, "exfoliation_energy_meV_per_atom": 60, "layer_band_gap_eV": 1.58, "layer_gap_is_direct": null, "layer_least_direct_gap_eV": 1.59, "layer_least_direct_gap_at": "a point 0.8 of the way from Γ to Y", "layer_band_gap_hse06_eV": 2.06, "layer_ionisation_energy_eV": 5.79, "layer_electron_affinity_eV": 4.21, "layer_magnetic_order": "none", "layer_thickness_between_outermost_nuclei_Å": 5.62, "layer_strain_when_freed_percent": {"least": -0.3, "greatest": 2.4}, "layer_spacing_in_the_crystal_Å": 7.24, "shortest_contact_between_layers_Å": 3.21}, "structure": {"free_layer": {"layer_group_in_its_standard_setting": "pm2_1b", "cell": {"a": 3.492, "b": 10.297, "gamma": 90.0}, "columns": ["element", "x", "y", "height_Å"], "atoms": [["Ge", 0.0, 0.0703, -1.417], ["Ge", 0.5, 0.7872, -0.347], ["Ge", 0.5, 0.2872, 0.347], ["Ge", 0.0, 0.5703, 1.417], ["P", 0.0, 0.2537, -2.811], ["P", 0.5, 0.9389, -2.083], ["P", 0.5, 0.3648, -1.926], ["P", 0.0, 0.6456, -0.783], ["P", 0.0, 0.1456, 0.783], ["P", 0.5, 0.8648, 1.926], ["P", 0.5, 0.4389, 2.083], ["P", 0.0, 0.7537, 2.811]], "relaxed_in": "r²SCAN+rVV10"}, "bulk_crystal": {"cell": {"a": 10.056, "b": 14.477, "c": 3.504}, "sites": [["Ge", "4g", 0.0849, 0.1429, 0], ["Ge", "4h", 0.1978, 0.7686, 0.5], ["P", "4g", 0.1561, 0.2957, 0], ["P", "4g", 0.2242, 0.5486, 0], ["P", "4h", 0.0542, 0.8959, 0.5], ["P", "4h", 0.1123, 0.6121, 0.5]], "relaxed_in": "r²SCAN+rVV10", "starting_structure": "a guess, made by putting other elements into another crystal's structure, and relaxing or resizing it with learned potentials"}}, "ground_state": {"method": "r²SCAN+rVV10", "program": "dft", "energy_above_hull_meV_per_atom": 3, "magnetic_order": "none"}, "notes_on_the_results": {"notes": ["The layer's gap comes out indirect, with its valence top at a point 0.9 of the way from Γ to Y and its conduction bottom at a point 0.7 of the way from Γ to Y, but by under 0.1 eV, too little for the method to settle.", "In HSE06, by the DFT code, at the same positions and without spin–orbit coupling, the layer's gap is 2.06 eV, direct or nearly so. The crystal's gap in HSE06 is 1.64 eV.", "The shortest contact between the crystal's layers is P–P, which may be partly a chemical bond, unlike those in the van der Waals crystals of our tests.", "The remaining notes are on the crystal's structure and ground state.", "Learned potentials relaxed some other structures of this formula and put them higher, and DFT didn't calculate them, so one may still be lower."]}, "run_times": {"this_property": ["r²SCAN+rVV10 single point, 3 runs: from 17 s (12 atoms, 21 k-points, cell with vacuum) to 22 s (24 atoms, 42 k-points) on 4 vCPUs (AMD EPYC), summing to 57 s.", "r²SCAN+rVV10 single point, 11 runs (24 atoms, 42 k-points): 9 to 12 s each on 16 vCPUs (AMD EPYC), summing to 1.9 min.", "r²SCAN+rVV10 relaxation in a fixed cell, 5 runs (12 atoms, 21 k-points, cell with vacuum): from 11 s to 13 s (both of those: 5 steps) on 16 vCPUs (AMD EPYC), summing to 61 s.", "r²SCAN+rVV10 single point with band energies, 3 runs (12 atoms, 21 k-points, cell with vacuum): from 14 s (bands at 28 k-points) to 27 s (bands at 68 k-points) on 16 vCPUs (AMD EPYC), summing to 58 s.", "HSE06 single point with band energies, 2 runs: 34 s (24 atoms, 32 k-points, bands at 3 k-points) and 35 s (12 atoms, 10 k-points, bands at 5 k-points, cell with vacuum) on 32 vCPUs (AMD EPYC).", "Together these used 1.7 vCPU-hours."]}}